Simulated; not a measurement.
{"film": "amorphous Ga–Zn oxide (Ga:Zn = 1:5)", "defect": "an oxygen vacancy", "method": "Plane-wave PAW DFT in VASP 6.6.1, with the potentials In_d, Ga_d_GW, Zn, O and H, at 450 eV, in a periodic amorphous cell of about 72 metal atoms, made self-consistent at the one k-point (¼, ¼, ¼). Each run begins with a rough one in PBEsol, which in a charged cell gives a BRMIX warning, as it starts from neutral atoms. Every run is a single point at a structure that r²SCAN relaxed in our DFT code, in a cell that a learned potential had quenched. A defect's structure is a minimum from a search about one site. It needn't be the lowest there, nor its charge the stable one. The cell has one defect for about 100 O, and a uniform background cancels any charge. Its O are matched to the perfect film's by the least movement, which also names any vacant site, and a distance from the defect is from the nearest of that site and its H. The O K edge is the absorption of X-rays by one O's 1s electron, in the dipole approximation, as the mean of three polarisations. The cell is made self-consistent, without spin, with a whole 1s electron or half of one taken from that O and from the cell, in the meta-GGA r²SCAN or LAK. With that density held, the empty levels are found at four special k-points. A line's energy is its level, plus the cost in total energy of the whole hole in the same functional, plus one constant for each method, which puts crystalline ZnO's highest peak at 537.6 eV, the median of seven published spectra, which span 1.1 eV. Lines are Gaussians, 1 eV wide at half height, and there are no vibrations or excitations of a second electron. Everything is for 528 to 548 eV. The edge is where the cross-section first reaches 0.25 Mb, the mean energy is weighted by it, and a peak is a maximum that stands out by 3% of the highest. An initial-state shift is the depth of r²SCAN's 1s level with no hole, less the mean in the perfect cell. For that, the levels of the half of the atoms that lie furthest from the defect are aligned with the perfect cell's. The O is the hydroxyl's, or at a vacancy the one within 4 Å whose level the vacancy changes most, up or down. It's compared with the O at the same site of the perfect film. A film's spectrum would be the mean over all its O. In, Ga and Zn count as bonded to O within 2.65, 2.35 and 2.5 Å, and to H within 2.45, 2.2 and 2.25, and H to O within 1.3.", "film's_making": "The film is modelled by 7 cubic, periodic and stoichiometric cells of 150 atoms, with no surface and no hydrogen of their own. A learned potential cooled each from a melt, at 30 K/ps from 1,900 to 700 K, at no pressure. Most compositions were cooled more slowly, but those like this one then tend to crystallise. 1 more of this film's cells was dropped for beginning to crystallise. r²SCAN relaxed the cells to zero pressure, though a cube keeps a shear stress of about 1 GPa, and aged them: it put a vacancy (neutral, and +2) or a proton at each O, or a hydride beside each metal atom, relaxed, undid that and relaxed again, and kept any form that was over 0.04 eV lower with no O–O or metal–metal bond. A wider search can still find lower ones. A sputtered or ALD film isn't made so, and its structure may differ.", "known_errors": "At three sites in r²SCAN with a whole hole, a 3×3×3 mesh in place of the four k-points changed the cross-section by 1% on average, and moved the edge and peaks by at most 0.1 eV, though a faint peak can come or go. No larger cell was tried, and no second code has repeated a spectrum.", "lab_check": "Six measured peaks of crystalline β-Ga₂O₃, In₂O₃ and Mg(OH)₂ were compared with our nearest ones. On the scale that we had fixed beforehand, from the highest peaks of ZnO and MgO, r²SCAN's with a whole hole were 1.0 eV off on average, or 30% of the peaks' spacing, which misses our bar of 15%. That matched different peaks of MgO, so after seeing the spectra we set the scale here on ZnO alone. On it the miss is 0.5 eV (15%) with a whole hole in either functional, which is no fresh test. Half a hole does as well on the oxides, but gives no separate first peak in the hydroxide. The heights weren't checked, and we found no measured spectrum of a film like these or of a defect.", "series": "O K edges: oxygen vacancies in amorphous Ga–Zn oxide (Ga:Zn = 1:5)", "cell": {"name": "cell 3, site 119", "atoms_with_no_defect": "Ga12 Zn60 O78", "side_Å": 12.41, "film's_density_g/cm³": 5.27}, "charge": "0", "metals_about_the_vacant_site_in_the_perfect_film": "GaZn2", "atoms_within_4_Å_of_the_defect_or_described_below,_by_their_numbers_in_this_cell,_xyz_in_Å": "the vacant site: 0.00 0.00 0.00; Ga 6: -1.36 0.20 0.53; Zn 17: 0.24 -0.98 -1.15; Zn 65: 1.00 1.97 0.18; O 135: -1.24 0.09 2.45; O 133: -2.01 1.99 0.41; O 93: 1.55 -0.16 -2.56; O 122: 0.40 2.64 -1.42; O 94: 1.54 1.79 1.88; O 134: -1.33 -1.73 -2.24; O 146: 1.64 -2.49 -1.03; O 81: -3.08 -0.81 0.26; Zn 51: 0.73 0.57 3.09; Zn 40: -1.53 3.01 -1.19; Zn 53: 2.08 1.72 -2.40; O 78: 3.41 1.48 -0.26; Zn 23: -1.54 -1.77 3.00; Zn 57: -3.18 -1.39 -1.70", "O": "atom 94", "is": "the most changed O within 4 Å", "neighbours_(and_how_many_O_each_metal_has)": "Zn at 1.79 Å (3 O), Zn at 1.91 Å (4 O), Zn at 1.91 Å (4 O)", "from_the_defect_Å": 3.02, "in_the_perfect_film": "Zn at 1.87 Å (4 O), Zn at 1.89 Å (4 O), Zn at 1.90 Å (4 O)", "moved_from_there_Å": 0.13, "initial-state_shift_in_r²SCAN_eV": -0.41, "of_which_the_change_from_the_perfect_film_eV": 0.45, "absorption_in_the_perfect_film": {"cross-section_in_Mb_at_every_0.5_eV_from_528_eV": {"r²SCAN, whole hole": "0.00 0.00 0.00 0.00 0.01 0.05 0.11 0.20 0.33 0.49 0.65 0.83 0.99 1.06 1.08 0.97 0.85 0.77 0.61 0.54 0.52 0.47 0.44 0.39 0.36 0.38 0.43 0.43 0.43 0.45 0.41 0.41 0.46 0.47 0.44 0.41 0.42 0.45 0.47 0.47 0.51", "r²SCAN, half a hole": "0.00 0.00 0.00 0.01 0.04 0.08 0.15 0.24 0.33 0.43 0.55 0.70 0.84 1.04 1.19 1.23 1.15 0.96 0.81 0.77 0.70 0.63 0.55 0.47 0.46 0.49 0.49 0.49 0.53 0.49 0.48 0.51 0.54 0.52 0.48 0.48 0.49 0.51 0.53 0.56 0.56", "LAK, whole hole": "0.00 0.00 0.00 0.00 0.02 0.06 0.13 0.24 0.40 0.56 0.73 0.89 0.96 0.99 0.98 0.86 0.80 0.72 0.58 0.53 0.50 0.46 0.41 0.36 0.34 0.37 0.41 0.41 0.41 0.43 0.40 0.41 0.45 0.46 0.42 0.40 0.42 0.45 0.46 0.47 0.51"}, "peaks_in_eV_(and_Mb)": {"r²SCAN, whole hole": "534.8 (1.08), 542.4 (0.45), 544.4 (0.48)", "r²SCAN, half a hole": "535.4 (1.23), 542.0 (0.53), 544.1 (0.54)", "LAK, whole hole": "534.7 (1.00), 542.4 (0.43), 544.3 (0.47)"}, "edge_eV": {"r²SCAN, whole hole": 531.7, "r²SCAN, half a hole": 531.57, "LAK, whole hole": 531.53}, "mean_energy_eV": {"r²SCAN, whole hole": 538.71, "r²SCAN, half a hole": 538.89, "LAK, whole hole": 538.62}}, "absorption_with_the_defect": {"cross-section_in_Mb_at_every_0.5_eV_from_528_eV": {"r²SCAN, whole hole": "0.00 0.00 0.00 0.00 0.00 0.02 0.11 0.30 0.45 0.58 0.67 0.75 0.87 0.89 0.76 0.71 0.73 0.75 0.75 0.66 0.62 0.58 0.51 0.46 0.43 0.41 0.38 0.36 0.36 0.38 0.42 0.42 0.46 0.51 0.52 0.48 0.46 0.50 0.53 0.50 0.49", "r²SCAN, half a hole": "0.00 0.00 0.00 0.00 0.01 0.05 0.16 0.33 0.52 0.61 0.61 0.70 0.83 0.84 0.87 0.87 0.84 0.90 0.90 0.85 0.81 0.72 0.64 0.58 0.54 0.48 0.45 0.42 0.43 0.47 0.46 0.49 0.53 0.56 0.54 0.51 0.55 0.60 0.58 0.55 0.62", "LAK, whole hole": "0.00 0.00 0.00 0.00 0.00 0.04 0.16 0.34 0.51 0.67 0.73 0.78 0.83 0.78 0.67 0.65 0.68 0.72 0.72 0.64 0.61 0.56 0.48 0.44 0.41 0.38 0.35 0.34 0.34 0.37 0.41 0.41 0.46 0.50 0.50 0.45 0.45 0.50 0.51 0.47 0.49"}, "peaks_in_eV_(and_Mb)": {"r²SCAN, whole hole": "534.3 (0.90), 536.7 (0.77), 544.8 (0.52), 546.9 (0.53)", "r²SCAN, half a hole": "535.2 (0.88), 536.7 (0.92), 544.5 (0.56), 546.6 (0.61)", "LAK, whole hole": "534.0 (0.83), 536.7 (0.74), 544.7 (0.51), 546.8 (0.51)"}, "edge_eV": {"r²SCAN, whole hole": 531.38, "r²SCAN, half a hole": 531.29, "LAK, whole hole": 531.25}, "mean_energy_eV": {"r²SCAN, whole hole": 538.92, "r²SCAN, half a hole": 539.02, "LAK, whole hole": 538.8}}, "change_from_the_perfect_film_eV": {"edge": {"r²SCAN, whole hole": -0.31, "r²SCAN, half a hole": -0.28, "LAK, whole hole": -0.28}, "mean energy": {"r²SCAN, whole hole": 0.21, "r²SCAN, half a hole": 0.13, "LAK, whole hole": 0.18}}, "run_times": ["r²SCAN ground state, with core levels and field gradients, in VASP, 2 runs (149 to 150 atoms): 329 to 421 s each on 16 vCPUs (AMD EPYC).", "r²SCAN single point with a core hole, and its absorption at that density, in VASP, 2 runs (149 to 150 atoms): 1,042 to 1,557 s each on 16 vCPUs (AMD EPYC, Intel Xeon).", "r²SCAN single point with half a core hole, and its absorption at that density, in VASP, 2 runs (149 to 150 atoms): 1,085 to 1,119 s each on 16 vCPUs (AMD EPYC, Intel Xeon).", "LAK single point with a core hole, and its absorption at that density, in VASP, 2 runs (149 to 150 atoms): 1,124 to 1,141 s each on 16 vCPUs (Intel Xeon).", "LAK ground state, with core levels and field gradients, in VASP, 2 runs (149 to 150 atoms): 362 to 434 s each on 16 vCPUs (AMD EPYC, Intel Xeon)."]}